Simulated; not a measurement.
{"formula": "MgCdTe2", "space_group": "R3m", "property": "core-level binding energy in X-ray photoemission", "of": {"line": "Mg 2p3/2"}, "method": {"name": "HSE06 without the valence electrons' spin–orbit coupling, with a core electron taken out of one atom in a supercell of 48 atoms, and the valence electrons relaxed (ΔSCF)", "program": "dft", "known_error": "In our tests without moments, this calculation in HSE06 missed 25 measured lines of B to Ti by 0.45 eV on average, mostly on the low side."}, "notes": ["The hole leaves the supercell charged. The DFT code adds 0.29 eV for its periodic images, with the electrons' permittivity of 6.0 to 6.1 that it gives in r²SCAN.", "Counted from the valence band's top, an energy tells as much of that top as of the atom's charge, and a spectrum that is counted from the Fermi level would lie higher.", "If the valence band's top is mainly of the p states of Te, spin–orbit coupling would raise it, and the energy with it, by tenths of an eV.", "The energies are the calculation's own, with no measured line to set their scale. In the supercell, the DFT code's search for a lower state of the electrons was off. Satellites, vibrations and surfaces are left out.", "The remaining notes are on the crystal's structure and ground state.", "The gap in r²SCAN+rVV10 is typically 20 to 30% too narrow, by our tests.", "With spin–orbit coupling a gap in r²SCAN+rVV10 is usually too narrow, so it needn't be nearer the real one than the gap without."], "structure": {"cell": {"a": 4.585, "c": 22.399}, "sites": [["Mg", "3a", 0, 0, 0], ["Cd", "3a", 0, 0, 0.4986], ["Te", "3a", 0, 0, 0.3725], ["Te", "3a", 0, 0, 0.8755]], "relaxed_in": "r²SCAN+rVV10", "starting_structure": "a calculated one from the Alexandria database"}, "values": {"binding_energy_from_the_valence_band_top_eV": 49.64, "counted_from": "the valence band's top"}, "ground_state": {"method": "r²SCAN+rVV10", "program": "dft", "energy_above_hull_meV_per_atom": 2, "magnetic_order": "none"}, "notes_on_the_results": {"notes": ["The same calculation in plain r²SCAN gives 51.26 eV. Part of that difference is the core's own, and alike in all of the element's crystals."]}, "run_times": {"this_property": ["HSE06 single point (4 atoms, 96 k-points): 26 s on 16 vCPUs (AMD EPYC).", "r²SCAN DFPT permittivity and Born charges with their ground state (4 atoms, 196 k-points, further k-points of its own for the field's response): 54 s on 4 vCPUs (AMD EPYC).", "pydefect, image-charge correction: 2 s on 4 vCPUs (AMD EPYC).", "HSE06 ΔSCF core-level binding energy from a ground state and a spin-polarised core-hole run (48 atoms, 8 k-points): 91 min on 32 vCPUs (Intel Xeon).", "r²SCAN+rVV10 single point (4 atoms, 96 k-points): 10 s on 4 vCPUs (AMD EPYC).", "r²SCAN single point (4 atoms, 96 k-points): 12 s on 4 vCPUs (AMD EPYC).", "r²SCAN ΔSCF core-level binding energy from a ground state and a spin-polarised core-hole run (48 atoms, 8 k-points): 3.4 min on 16 vCPUs (AMD EPYC).", "Together these used 50 vCPU-hours."]}}